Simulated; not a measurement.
{"material": "amorphous SiO₂/largely crystalline HfO₂ with an oxide layer of 75% Mg and 25% Y", "family": "dipole layers between amorphous silica and largely crystalline hafnia", "design": {"dopant": "Mg", "codopant": "Y", "share": 25}, "added_cations_1e14_per_cm2": {"Mg": 5.44, "Y": 1.81}, "method": "Learned potentials made this structure. NEP89 quenched the two films, and PET-MAD relaxed them, and then, with every mass set to 25 u, melted the middle of the stack at 5000 K, held it at 3200 K for 4.5 ps, cooled it to 1400 K in 9 ps and then to 100 K, and relaxed it. r²SCAN at 500 eV (PAW, Γ point, dipole correction) then relaxed it for up to 12 steps, towards 0.12 eV/Å. Atoms tagged 0 stayed where the potentials put them, and those tagged 2 moved as one body. The undoped stacks' and crystalline oxides' values were calculated beforehand in the DFT code, with the same PAW files. A threshold shift is the vacuum step of a blank, which is the same stack with a layer of HfO₂, less this stack's.", "check_against_measurements": "This method missed its check: for six elements, differences between mean shifts were 0.32 V off, where 0.25 was allowed and predicting no change gives 0.44. That supports a large change's direction, and not its size. The other quantities are unchecked. Measured with Y alone, in other stacks: −0.14 V for 0.1 nm of its oxide, and −0.22 V for 0.7 nm (Zheng et al., IEEE Transactions on Electron Devices, 2022).", "limits": "There is no silicon channel, gate metal or fixed charge, and the layer was put at the interface by hand. The potentials have no explicit long-range electrostatics. PET-MAD's energies favour large dipoles more than r²SCAN's do, so it probably exaggerates differences between layers. The slab's free faces can set its gap. The melt's height is fixed by an assumed volume for each oxide, which the added thickness mostly repeats.", "note": "This is one small glass. Its step scatters from glass to glass by 0.6 to 1.2 V, depending on the layer, so only the mean of many is a prediction. A state's shares are as the DFT code divides it among the atoms, and another division would give other shares.", "zero_of_the_shifts": "The blank only adds HfO₂ to HfO₂, which should shift nothing, yet its vacuum step lies 0.26 ± 0.05 V from that of the stack with no layer, for an unknown cause. So the zero of these shifts is unsure by about that much, and those from the blank were mostly more negative than the measured ones.", "threshold_shift_of_all_cells_V": {"mean": -0.3, "standard_error": 0.068, "cells": 128, "mean_from_the_stack_with_no_layer": -0.035}, "r2SCAN": {"vacuum_step_hafnia_less_silica_eV": -1.264, "slab_gap_eV": 3.654, "highest_filled_state_shares": {"O": 0.95, "Si": 0.04, "Hf": 0.0, "Mg": 0.02, "Y": 0.0}, "lowest_empty_state_shares": {"O": 0.58, "Si": 0.07, "Hf": 0.17, "Mg": 0.16, "Y": 0.01}, "threshold_shift_V": 0.38, "largest_force_left_eV_per_angstrom": 0.063, "dopants": {"Mg": {"effective_coordination_number": 3.84, "oxygen_bond_angstrom": 1.992, "share_of_its_oxygens_on_Si": 0.75, "share_of_its_oxygens_on_Hf": 0.45}, "Y": {"effective_coordination_number": 5.33, "oxygen_bond_angstrom": 2.253, "share_of_its_oxygens_on_Si": 0.2, "share_of_its_oxygens_on_Hf": 0.9}}, "Si_O_Si_bridges": 38, "oxygens_on_one_Si": 20, "O_O_bonds": 0}, "structure_from_the_learned_potentials": {"cell_angstrom": [10.5, 10.5, 28.0], "elements": "O Si O O O O Si O O O Si O O Si O O Si Si Si O O Si O O O Si Si O Si O O O Si O O Si Si O O Si O Si O Si O O O O Si Si O O Si O O Si O O Si O O O O O O O Si O O O Si O O O Hf O O O O O Hf O O Hf O O Hf O O O Hf O O O Hf O O O Hf O Hf O O O O O O O O O O O Hf O O Hf Hf Hf O O Hf O O Hf Hf Hf Hf Hf Hf Hf O O O Hf Hf Hf O O O O O O Hf O O O Mg Mg O O Mg O Y O Mg Y O O O Mg Mg", "tags": "01001000101100110111010010110011010010011000100000010010000101110110111111221222111211221221211221211122211212222211212222212122211111112111121211111111111111111", "positions_angstrom": [[7.891, 5.193, 6.348], [9.293, 2.03, 10.711], [6.822, 0.282, 8.078], [1.609, 0.13, 8.028], [2.077, 0.775, 10.247], [0.536, 1.276, 5.906], [8.693, 3.921, 7.012], [8.406, 7.182, 8.049], [6.16, 9.637, 12.441], [0.491, 7.145, 7.941], [8.879, 4.806, 10.072], [7.91, 1.77, 9.898], [2.058, 3.404, 5.398], [9.74, 7.282, 8.988], [9.923, 6.09, 10.137], [7.016, 8.968, 10.038], [4.563, 2.6, 8.286], [0.028, 8.979, 14.063], [2.664, 1.373, 14.82], [7.564, 5.572, 10.502], [5.439, 8.671, 7.781], [10.392, 1.445, 13.63], [3.94, 5.146, 5.259], [1.858, 6.798, 5.668], [5.576, 7.234, 11.27], [4.308, 0.776, 5.958], [3.949, 6.209, 15.307], [9.548, 8.174, 15.11], [6.03, 9.64, 8.931], [7.02, 7.79, 5.875], [6.356, 1.887, 13.32], [3.812, 2.768, 9.713], [7.302, 1.797, 8.344], [9.862, 8.568, 9.908], [4.41, 7.724, 5.513], [0.564, 7.515, 6.345], [6.658, 8.436, 11.558], [9.622, 7.086, 5.717], [4.414, 2.258, 5.209], [3.747, 4.147, 10.661], [9.826, 1.247, 12.049], [1.221, 1.483, 8.83], [6.127, 2.892, 8.384], [3.434, 6.524, 5.995], [4.516, 6.479, 16.849], [3.928, 3.719, 7.332], [5.436, 10.142, 5.6], [4.317, 1.161, 7.549], [8.194, 6.815, 6.469], [3.628, 3.622, 5.743], [8.135, 2.38, 7.06], [4.019, 3.703, 12.2], [0.884, 2.815, 6.327], [3.536, 6.479, 7.605], [10.292, 1.554, 9.512], [1.424, 10.497, 6.406], [8.848, 4.271, 8.573], [2.868, 0.084, 5.67], [5.616, 8.594, 6.164], [9.38, 3.621, 11.04], [0.703, 9.109, 6.088], [4.867, 4.855, 15.154], [1.51, 1.617, 13.67], [4.735, 10.215, 9.792], [10.112, 3.799, 6.239], [5.163, 4.886, 10.25], [6.117, 5.699, 11.224], [1.507, 2.741, 7.843], [3.568, 10.133, 12.234], [10.19, 0.029, 14.492], [3.329, 10.093, 10.612], [6.375, 5.16, 12.733], [7.468, 6.465, 16.528], [6.418, 1.124, 19.022], [9.905, 0.69, 21.262], [8.158, 10.074, 20.975], [9.935, 2.403, 17.183], [6.406, 9.752, 22.786], [8.156, 7.351, 20.782], [8.153, 2.101, 20.775], [9.143, 3.812, 15.85], [1.951, 3.458, 18.472], [7.225, 4.209, 15.175], [4.655, 8.605, 22.364], [9.93, 5.857, 19.208], [9.604, 2.597, 14.358], [1.154, 8.607, 22.367], [1.154, 4.828, 20.977], [4.886, 3.643, 17.806], [4.654, 10.075, 20.972], [8.154, 3.352, 22.361], [2.844, 0.943, 19.125], [8.155, 4.826, 20.975], [0.053, 8.896, 12.454], [4.55, 7.33, 18.661], [2.906, 2.06, 22.731], [2.909, 7.311, 22.74], [9.972, 0.971, 19.223], [6.405, 5.94, 21.266], [4.657, 0.689, 17.173], [6.329, 10.17, 17.147], [1.062, 10.109, 17.448], [4.652, 4.827, 20.976], [6.402, 7.312, 22.734], [6.404, 2.06, 22.729], [2.891, 6.109, 19.192], [4.048, 2.099, 14.398], [4.651, 7.352, 20.78], [3.167, 8.752, 18.336], [4.652, 2.101, 20.775], [9.901, 2.058, 22.734], [1.154, 10.076, 20.974], [2.904, 0.69, 21.26], [1.151, 7.354, 20.785], [6.198, 8.556, 18.252], [8.346, 1.932, 18.517], [8.156, 8.604, 22.366], [0.598, 6.503, 15.506], [2.903, 9.753, 22.787], [1.151, 2.103, 20.777], [4.653, 3.352, 22.361], [9.906, 9.751, 22.79], [9.902, 7.309, 22.743], [1.1, 8.546, 18.744], [9.904, 5.942, 21.269], [6.178, 4.87, 16.958], [1.153, 3.354, 22.363], [6.406, 0.689, 21.259], [2.903, 5.942, 21.268], [5.266, 0.32, 13.722], [6.228, 5.966, 19.012], [6.163, 9.914, 15.224], [0.159, 4.899, 16.709], [5.37, 3.558, 13.634], [1.177, 5.237, 18.467], [4.537, 1.999, 18.676], [6.404, 4.5, 22.789], [7.792, 3.68, 17.628], [4.352, 7.388, 14.315], [3.251, 10.308, 14.868], [9.65, 8.662, 18.333], [9.904, 4.499, 22.791], [1.119, 1.713, 18.161], [2.903, 4.5, 22.791], [9.594, 5.526, 14.497], [1.421, 8.248, 14.484], [2.989, 10.19, 16.943], [9.714, 9.845, 16.701], [1.161, 7.113, 17.381], [2.574, 5.17, 10.37], [0.739, 9.673, 10.718], [2.145, 1.645, 16.316], [7.62, 6.413, 14.362], [8.15, 0.447, 17.136], [3.125, 8.718, 13.653], [8.136, 7.13, 18.508], [7.861, 7.671, 12.372], [2.397, 5.786, 15.193], [2.496, 8.714, 10.282], [2.858, 6.788, 9.322], [9.552, 7.538, 11.575]]}, "structure_after_r2SCAN": {"cell_angstrom": [10.5, 10.5, 28.0], "elements": "O Si O O O O Si O O O Si O O Si O O Si Si Si O O Si O O O Si Si O Si O O O Si O O Si Si O O Si O Si O Si O O O O Si Si O O Si O O Si O O Si O O O O O O O Si O O O Si O O O Hf O O O O O Hf O O Hf O O Hf O O O Hf O O O Hf O O O Hf O Hf O O O O O O O O O O O Hf O O Hf Hf Hf O O Hf O O Hf Hf Hf Hf Hf Hf Hf O O O Hf Hf Hf O O O O O O Hf O O O Mg Mg O O Mg O Y O Mg Y O O O Mg Mg", "tags": "01001000101100110111010010110011010010011000100000010010000101110110111111221222111211221221211221211122211212222211212222212122211111112111121211111111111111111", "positions_angstrom": [[7.891, 5.193, 6.348], [9.239, 2.082, 10.667], [6.822, 0.282, 8.078], [1.609, 0.13, 8.028], [2.05, 0.793, 10.216], [0.536, 1.276, 5.906], [8.693, 3.921, 7.012], [8.406, 7.182, 8.049], [5.992, 9.667, 12.404], [0.491, 7.145, 7.941], [8.766, 4.831, 10.06], [7.872, 1.777, 9.881], [2.058, 3.404, 5.398], [9.74, 7.282, 8.988], [9.784, 6.128, 10.175], [7.038, 9.038, 10.036], [4.563, 2.6, 8.286], [-0.283, 9.117, 14.034], [2.326, 1.528, 14.727], [7.374, 5.498, 10.394], [5.439, 8.671, 7.781], [10.086, 1.566, 13.568], [3.94, 5.146, 5.259], [1.858, 6.798, 5.668], [5.46, 7.324, 11.091], [4.308, 0.776, 5.958], [3.431, 6.273, 15.076], [9.118, 8.283, 14.914], [6.03, 9.64, 8.931], [7.02, 7.79, 5.875], [6.031, 1.926, 13.194], [3.759, 2.756, 9.68], [7.302, 1.797, 8.344], [9.853, 8.589, 9.876], [4.41, 7.724, 5.513], [0.564, 7.515, 6.345], [6.524, 8.502, 11.5], [9.622, 7.086, 5.717], [4.414, 2.258, 5.209], [3.532, 4.176, 10.54], [9.629, 1.254, 11.999], [1.221, 1.483, 8.83], [6.127, 2.892, 8.384], [3.434, 6.524, 5.995], [3.927, 6.604, 16.626], [3.928, 3.719, 7.332], [5.436, 10.142, 5.6], [4.317, 1.161, 7.549], [8.194, 6.815, 6.469], [3.628, 3.622, 5.743], [8.135, 2.38, 7.06], [3.754, 3.782, 12.088], [0.884, 2.815, 6.327], [3.536, 6.479, 7.605], [10.286, 1.609, 9.506], [1.424, 10.497, 6.406], [8.848, 4.271, 8.573], [2.868, 0.084, 5.67], [5.616, 8.594, 6.164], [9.289, 3.662, 11.037], [0.703, 9.109, 6.088], [4.38, 4.946, 14.973], [1.185, 1.808, 13.575], [4.705, 10.189, 9.778], [10.112, 3.799, 6.239], [4.889, 5.015, 10.112], [5.915, 5.758, 11.064], [1.507, 2.741, 7.843], [3.402, 10.162, 12.159], [9.854, 0.165, 14.439], [3.263, 10.079, 10.53], [6.066, 5.24, 12.588], [6.922, 6.567, 16.334], [5.792, 1.262, 18.827], [9.256, 0.823, 21.048], [7.509, 10.207, 20.761], [9.362, 2.514, 17.005], [5.757, 9.885, 22.572], [7.508, 7.483, 20.569], [7.504, 2.234, 20.561], [8.636, 3.91, 15.664], [1.385, 3.561, 18.307], [6.717, 4.267, 14.982], [4.006, 8.738, 22.15], [9.285, 5.966, 19.002], [9.208, 2.707, 14.205], [0.505, 8.739, 22.153], [0.505, 4.961, 20.763], [4.327, 3.731, 17.569], [4.005, 10.208, 20.758], [7.505, 3.484, 22.147], [2.22, 1.028, 18.939], [7.506, 4.958, 20.761], [-0.062, 9.007, 12.43], [3.928, 7.428, 18.443], [2.257, 2.192, 22.517], [2.26, 7.443, 22.526], [9.339, 1.089, 19.017], [5.756, 6.072, 21.052], [4.056, 0.761, 17.013], [5.735, 10.282, 17.038], [0.457, 10.248, 17.272], [4.004, 4.96, 20.762], [5.753, 7.444, 22.52], [5.755, 2.192, 22.515], [2.279, 6.213, 18.989], [3.74, 2.201, 14.326], [4.002, 7.485, 20.566], [2.538, 8.844, 18.144], [4.004, 2.234, 20.561], [9.252, 2.191, 22.52], [0.505, 10.209, 20.76], [2.255, 0.823, 21.046], [0.502, 7.487, 20.571], [5.593, 8.654, 18.112], [7.726, 2.072, 18.322], [7.507, 8.737, 22.152], [0.104, 6.583, 15.357], [2.254, 9.885, 22.573], [0.502, 2.236, 20.563], [4.004, 3.484, 22.147], [9.258, 9.884, 22.576], [9.253, 7.442, 22.529], [0.476, 8.665, 18.562], [9.255, 6.074, 21.055], [5.619, 4.981, 16.781], [0.504, 3.487, 22.149], [5.758, 0.821, 21.045], [2.254, 6.075, 21.054], [4.929, 0.372, 13.574], [5.605, 6.065, 18.789], [5.654, 9.925, 15.133], [-0.352, 4.975, 16.536], [5.086, 3.623, 13.538], [0.566, 5.327, 18.324], [3.888, 2.118, 18.458], [5.755, 4.633, 22.575], [7.247, 3.828, 17.436], [3.874, 7.417, 14.063], [2.814, 10.444, 14.717], [9.036, 8.79, 18.108], [9.255, 4.632, 22.577], [0.522, 1.822, 17.993], [2.254, 4.633, 22.577], [9.101, 5.618, 14.341], [1.061, 8.402, 14.595], [2.382, 10.271, 16.759], [9.118, 10.014, 16.522], [0.553, 7.198, 17.236], [2.309, 5.118, 10.182], [0.676, 9.719, 10.688], [1.695, 1.773, 16.192], [7.156, 6.53, 14.193], [7.536, 0.605, 16.941], [2.699, 8.831, 13.573], [7.524, 7.262, 18.314], [7.704, 7.705, 12.29], [1.876, 5.847, 14.957], [2.415, 8.714, 10.214], [2.758, 6.791, 9.273], [9.425, 7.632, 11.564]]}, "run_times": ["melt and quench of 2 cells with the learned potential PET-MAD, 64 runs (161 atoms): 2,203 to 5,291 s each on 4 vCPUs (AMD EPYC, Intel Xeon).", "r²SCAN relaxation, 128 runs (161 atoms): 107 to 1,640 s each on 16 vCPUs (AMD EPYC, Intel Xeon).", "HSE06 single point, 4 runs (161 atoms): 355 to 599 s each on 16 vCPUs (AMD EPYC)."]}